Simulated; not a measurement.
{"formula": "Y3MnGa3", "space_group": "C2/m", "property": "electric field gradients and quadrupole couplings", "method": {"name": "r²SCAN", "program": "dft", "known_error": "In our tests on 74 crystals, none a known magnet or with a U, 83 quadrupole couplings lay typically 10% from the measured ones, but small ones can be far off, and in four salts with nearly degenerate d orbitals Fe's Mössbauer splittings were mostly 1.6 to 3 times too large."}, "notes": ["The gradients are for atoms at rest. Vzz is the tensor's principal value of largest size. A coupling is the size of eQVzz/h, for the isotope's tabulated quadrupole moment Q (Stone, IAEA, INDC(NDS)-0833, 2021). A site's number counts its element's sites in the structure's order.", "The gradients are those of the magnetic state, whose order, uneven filling of the orbitals or slight distortion can give a site a gradient or an asymmetry that the structure's symmetry forbids. Where it makes a site's atoms differ, the largest is given. An NQR line leaves out the hyperfine field of that order, which would split it.", "The remaining notes are on the crystal's structure and ground state.", "r²SCAN can give a metal moments that are too large, or that the real one lacks, and can choose the wrong order."], "caution": "Some of these results are doubtful; see the notes after them.", "structure": {"cell": {"a": 11.015, "b": 4.318, "c": 14.09, "beta": 110.03}, "sites": [["Y", "4i", 0.0224, 0, 0.3779], ["Y", "4i", 0.1041, 0, 0.9209], ["Y", "4i", 0.2399, 0, 0.2278], ["Mn", "4i", 0.2577, 0, 0.595], ["Ga", "4i", 0.3691, 0, 0.4562], ["Ga", "4i", 0.3925, 0, 0.9252], ["Ga", "4i", 0.4644, 0, 0.7678]], "relaxed_in": "r²SCAN", "starting_structure": "a guess, made by putting other elements into a known structure and scaling its cell"}, "values": {"sites": {"Y1": {"Vzz_1e21_V_per_m2": -1.89, "asymmetry": 0.06}, "Y2": {"Vzz_1e21_V_per_m2": 1.72, "asymmetry": 0.94}, "Y3": {"Vzz_1e21_V_per_m2": -2.5, "asymmetry": 0.69}, "Mn": {"Vzz_1e21_V_per_m2": -2.27, "asymmetry": 0.94, "isotope": "55Mn", "quadrupole_coupling_size_MHz": 18.1, "highest_NQR_line_MHz": 4.83}, "Ga1": {"Vzz_1e21_V_per_m2": -5.61, "asymmetry": 0.99, "isotope": "69Ga", "quadrupole_coupling_size_MHz": 23.2, "highest_NQR_line_MHz": 13.4}, "Ga2": {"Vzz_1e21_V_per_m2": 3.06, "asymmetry": 0.7, "Vzz_axis": "at 38° to its shortest bond (to Ga)", "isotope": "69Ga", "quadrupole_coupling_size_MHz": 12.6, "highest_NQR_line_MHz": 6.81}, "Ga3": {"Vzz_1e21_V_per_m2": 2.47, "asymmetry": 0.91, "Vzz_axis": "towards a neighbouring Ga", "isotope": "69Ga", "quadrupole_coupling_size_MHz": 10.2, "highest_NQR_line_MHz": 5.77}}}, "ground_state": {"method": "r²SCAN", "program": "dft", "energy_above_hull_meV_per_atom": 9, "magnetic_order": "ferromagnetic"}, "notes_on_the_results": {"notes": ["By Löwdin's projections, Ga1's p orbital along the axis of Vzz holds 1.02 electrons, and the two across it 0.90 each on average; Ga2's p orbital along the axis of Vzz holds 0.76 electrons, and the two across it 0.92 each on average; Ga3's p orbital along the axis of Vzz holds 0.81 electrons, and the two across it 0.96 each on average. These counts move charge from anions to cations, so they compare only between sites with like neighbours, and to about 0.03 electron. In our tests an imbalance of under 0.2 electron followed the gradient poorly.", "At Y1, Y2, Y3 and Mn, a coarser mesh of k-points may change the gradient by up to a quarter, or by 0.04 × 10²¹ V/m² where it is small.", "Where the asymmetry is near 1, Vzz's sign and axis say little."]}, "run_times": {"this_property": ["r²SCAN single point with electric field gradients, 2 runs (14 atoms, spin-polarised): 49 s (288 k-points) and 2.4 min (735 k-points) on 16 vCPUs.", "r²SCAN single point (14 atoms, 384 k-points, spin-polarised): 93 s on 16 vCPUs (AMD EPYC).", "Together these used 76 vCPU-minutes."]}}